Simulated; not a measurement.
{"series": "Rh in place of an atom near conductors' faces", "what_changes": "the face and the site", "about": "These values are gathered from the members' own records, and the series may have further members that aren't given here. A pair of members is compared in the methods that have both. The methods disagree on it if two put it in opposite orders, each by more than any stated margin, and it's otherwise too close to tell if one is within that margin. Signs are counted likewise. A percentage is null where the mean size is within the margin. Agreement between methods doesn't show that they're right.", "quantities": [{"quantity": "the formation energy at the inner site, in eV", "methods_and_checks": ["Plane-wave PAW DFT in VASP 6.6.1, with its usual datasets at 450 eV. rev-vdW-DF2 made the structures, from the proposals of the learned potential PET-MAD. RPBE, BEEF-vdW and r²SCAN+rVV10 are single points on those, with all lengths scaled to each one's own lattice. The face is an ideal one, in a small cell with no other defect, and energies are electronic unless they say otherwise. The outer site is that element's outermost, and the inner one the deepest that was calculated on the same sublattice, each with its depth under the face's outermost atoms. B, C, N, O, P, S, the halogens, Ga, As, In and Sb are counted from their hydrides less H2, H from H2, Mn from its free atom, and the rest from their solids. Our check against measurements, mostly quoted ones, had only lone atoms in pure metals, with no halogen and only two on a lattice site. It added the interstitials' zero-point energies. For the deepest H's energy against the enthalpy of solution in the bulk, in 14 cases (H), rev-vdW-DF2 was off by a mean 0.11 eV (24% of their mean size), and by 21% in the changes between them, which met our mark. The first figure is 42% in RPBE, 52% in BEEF-vdW and 23% in r²SCAN+rVV10. For the face's state against the deepest, beside the enthalpy of segregation, in 15 cases (C, S, Si and H), rev-vdW-DF2 was off by a mean 0.29 eV (23% of their mean size), and by 56% in the changes between them, which missed our mark. The first figure is 25% in RPBE, 25% in BEEF-vdW and 30% in r²SCAN+rVV10. Those on a lattice site were off by 0.70 eV (50%) and 0.75 eV (79%), against measurements that we had marked beforehand as weak."], "members": [{"member": "Al at 0.0 and 4.1 Å in CoAl(110)", "rev-vdW-DF2": 2.17, "RPBE": 2.07, "BEEF-vdW": 2.18, "r²SCAN+rVV10": 2.57}, {"member": "Al at 0.0 and 4.2 Å in NiAl(110)", "rev-vdW-DF2": 1.12, "BEEF-vdW": 1.1, "r²SCAN+rVV10": 1.32}, {"member": "Al at 0.0 and 4.3 Å in RhAl(110)", "rev-vdW-DF2": 3.09, "RPBE": 2.96, "BEEF-vdW": 2.95, "r²SCAN+rVV10": 3.37}, {"member": "Al at 0.0 and 4.4 Å in IrAl(110)", "rev-vdW-DF2": 3.38, "RPBE": 3.29, "BEEF-vdW": 3.31, "r²SCAN+rVV10": 3.74}, {"member": "Al at 0.0 and 4.7 Å in θ-CuAl₂(001)", "note": "At 0.0 Å the guest lies 1.0 Å off the site, beside or over the vacancy, rather than in it."}, {"member": "Al at 0.0 and 4.9 Å in Al₃Sc(111)", "note": "At 0.0 Å the guest lies 2.0 Å off the site, beside or over the vacancy, rather than in it."}, {"member": "Al at 0.0 and 5.3 Å in Al₃Ta(110)", "r²SCAN+rVV10": -0.04}, {"member": "Al at 0.0 and 5.4 Å in Al₃Ti(110)"}, {"member": "Al at 0.0 and 5.5 Å in γ-TiAl(110)", "RPBE": -0.6}, {"member": "Al at 0.0 and 5.8 Å in RuAl(100)", "rev-vdW-DF2": 2.19, "RPBE": 2.14, "BEEF-vdW": 2.22, "r²SCAN+rVV10": 2.38}, {"member": "Co at 0.0 and 3.8 Å in CoSi₂(110)", "rev-vdW-DF2": 0.05, "RPBE": -0.06, "BEEF-vdW": 0.04}, {"member": "Co at 0.1 and 4.3 Å in CoSi(100)", "note": "The clean slab may be a magnet, as its test with spin gave no usable energy.", "rev-vdW-DF2": -0.04, "BEEF-vdW": -0.05, "r²SCAN+rVV10": -0.2}, {"member": "Co at 0.2 and 4.1 Å in CoAl(110)"}, {"member": "Co at 0.7 and 3.8 Å in CoSi₂(111)", "rev-vdW-DF2": 0.05, "RPBE": -0.05, "BEEF-vdW": 0.05}, {"member": "Cu at 0.0 and 3.7 Å in Cu(110)", "rev-vdW-DF2": -0.05, "RPBE": -0.09, "r²SCAN+rVV10": -0.07}, {"member": "Cu at 0.0 and 4.1 Å in Cu(111)", "rev-vdW-DF2": -0.06, "r²SCAN+rVV10": -0.09}, {"member": "Cu at 0.0 and 5.4 Å in Cu(100)", "rev-vdW-DF2": -0.01, "RPBE": -0.05, "BEEF-vdW": -0.08, "r²SCAN+rVV10": -0.02}, {"member": "Cu at 1.0 and 3.5 Å in θ-CuAl₂(001)", "rev-vdW-DF2": -1.72, "RPBE": -1.76, "BEEF-vdW": -1.73, "r²SCAN+rVV10": -1.77}, {"member": "Ir at 0.0 and 3.8 Å in Ir(100)", "rev-vdW-DF2": -0.09, "RPBE": -0.09, "BEEF-vdW": -0.08, "r²SCAN+rVV10": -0.1}, {"member": "Ir at 0.0 and 4.4 Å in Ir(111)", "rev-vdW-DF2": -0.09, "RPBE": -0.08, "BEEF-vdW": -0.07, "r²SCAN+rVV10": -0.09}, {"member": "Ir at 0.0 and 4.6 Å in Ir(211)", "rev-vdW-DF2": -0.07, "RPBE": -0.07, "BEEF-vdW": -0.06, "r²SCAN+rVV10": -0.08}, {"member": "Ir at 0.3 and 4.4 Å in IrAl(110)"}, {"member": "Ir at 0.6 and 3.5 Å in IrSi(011)"}, {"member": "Mo at 0.0 and 4.0 Å in Mo(321)"}, {"member": "Mo at 0.0 and 4.4 Å in Mo(110)"}, {"member": "Mo at 0.0 and 4.6 Å in Mo(100)", "r²SCAN+rVV10": 0.4}, {"member": "Mo at 0.0 and 5.2 Å in Mo(111)"}, {"member": "Mo at 0.6 and 4.1 Å in Mo₃Si(110)"}, {"member": "Mo at 1.1 and 5.0 Å in tetragonal MoSi₂(112)", "BEEF-vdW": 0.5}, {"member": "Mo at 1.2 and 4.6 Å in hexagonal MoSi₂(10-11)"}, {"member": "N at 0.0 and 4.3 Å in TiN(100)", "note": "At 0.0 Å the guest lies 1.1 Å off the site, beside or over the vacancy, rather than in it.", "rev-vdW-DF2": 6.27, "RPBE": 5.41, "BEEF-vdW": 5.88, "r²SCAN+rVV10": 6.39}, {"member": "Nb at 0.0 and 4.6 Å in Nb(110)", "rev-vdW-DF2": -1.35, "RPBE": -1.32, "BEEF-vdW": -1.3, "r²SCAN+rVV10": -1.47}, {"member": "Nb at 0.7 and 4.1 Å in NbSi₂(10-12)"}, {"member": "Ni at 0.0 and 4.4 Å in δ-Ni₂Si(100)", "note": "The clean slab may be a magnet, as its test with spin gave no usable energy. The state at 0.0 Å may be a magnet, as its test with spin gave no usable energy.", "r²SCAN+rVV10": -0.3}, {"member": "Ni at 0.0 and 5.2 Å in Ni(100)", "RPBE": 0.08, "r²SCAN+rVV10": 0.08}, {"member": "Ni at 0.2 and 4.2 Å in NiAl(110)", "r²SCAN+rVV10": -0.7}, {"member": "Ni at 0.3 and 4.0 Å in NiSi(111)"}, {"member": "Ni at 0.7 and 3.8 Å in NiSi₂(111)"}, {"member": "Ni at 1.4 and 4.3 Å in NiAl(100)", "note": "The clean slab may be a magnet, as its test with spin gave no usable energy."}, {"member": "Pd at 0.0 and 3.9 Å in Pd(100)"}, {"member": "Pd at 0.0 and 4.5 Å in Pd(111)"}, {"member": "Pt at 0.0 and 4.6 Å in Pt(111)", "rev-vdW-DF2": -0.05, "RPBE": -0.06, "BEEF-vdW": -0.04, "r²SCAN+rVV10": -0.07}, {"member": "Pt at 1.0 and 4.0 Å in PtSi(011)"}, {"member": "Ru at 0.0 and 3.9 Å in Ru(10-15)", "rev-vdW-DF2": -0.02, "RPBE": -0.01, "BEEF-vdW": 0.0, "r²SCAN+rVV10": -0.02}, {"member": "Ru at 0.0 and 4.2 Å in Ru(0001)", "rev-vdW-DF2": -0.05, "RPBE": -0.04, "BEEF-vdW": -0.03, "r²SCAN+rVV10": -0.05}, {"member": "Ru at 0.0 and 4.2 Å in RuAl(110)", "rev-vdW-DF2": -1.0, "RPBE": -0.97, "r²SCAN+rVV10": -1.06}, {"member": "Ru at 0.0 and 4.4 Å in Ru(10-11)", "rev-vdW-DF2": -0.02, "RPBE": -0.02, "BEEF-vdW": -0.01, "r²SCAN+rVV10": -0.02}, {"member": "Ru at 0.0 and 4.6 Å in Ru(10-10)", "rev-vdW-DF2": -0.06, "RPBE": -0.05, "BEEF-vdW": -0.04, "r²SCAN+rVV10": -0.06}, {"member": "Ru at 0.2 and 4.2 Å in CsCl-type RuSi(110)", "RPBE": -0.08, "BEEF-vdW": -0.03, "r²SCAN+rVV10": 0.01}, {"member": "Ru at 1.3 and 4.3 Å in RuAl(100)", "RPBE": -1.01, "r²SCAN+rVV10": -1.1}, {"member": "Sc at 0.2 and 4.9 Å in Al₃Sc(111)", "RPBE": 0.8, "BEEF-vdW": 0.9, "r²SCAN+rVV10": 1.12}, {"member": "Si at 0.0 and 3.2 Å in Mo₃Si(110)", "rev-vdW-DF2": 1.15, "RPBE": 1.18, "BEEF-vdW": 1.27, "r²SCAN+rVV10": 1.35}, {"member": "Si at 0.0 and 4.1 Å in NbSi₂(10-12)", "note": "At 0.0 Å the guest lies 1.4 Å off the site, beside or over the vacancy, rather than in it. The state at 0.0 Å isn't the lowest that was found. A structure with the guest over 2.4 Å from the site lies 0.17 eV lower, in rev-vdW-DF2 on the structures' mesh, and such structures weren't sought for themselves.", "rev-vdW-DF2": 1.37, "RPBE": 1.31, "BEEF-vdW": 1.39, "r²SCAN+rVV10": 1.49}, {"member": "Si at 0.0 and 4.2 Å in CsCl-type RuSi(110)", "rev-vdW-DF2": 2.16, "RPBE": 2.15, "BEEF-vdW": 2.15, "r²SCAN+rVV10": 2.32}, {"member": "Si at 0.0 and 4.2 Å in MnP-type RhSi(011)", "rev-vdW-DF2": 3.35, "RPBE": 3.21, "BEEF-vdW": 3.16, "r²SCAN+rVV10": 3.55}, {"member": "Si at 0.0 and 4.2 Å in TaSi₂(10-12)", "note": "At 0.0 Å the guest lies 1.4 Å off the site, beside or over the vacancy, rather than in it.", "rev-vdW-DF2": 1.14, "RPBE": 1.07, "BEEF-vdW": 1.17, "r²SCAN+rVV10": 1.26}, {"member": "Si at 0.0 and 4.4 Å in C54-TiSi₂(111)", "note": "The state at 0.6 Å isn't the lowest that was found. A structure with one of the film's atoms moved by over 1.5 Å lies 0.72 eV lower, in rev-vdW-DF2 on the structures' mesh, and such structures weren't sought for themselves."}, {"member": "Si at 0.0 and 4.4 Å in CoSi(100)", "note": "The clean slab may be a magnet, as its test with spin gave no usable energy.", "rev-vdW-DF2": 2.16, "RPBE": 2.1, "BEEF-vdW": 2.19, "r²SCAN+rVV10": 2.44}, {"member": "Si at 0.0 and 4.4 Å in tetragonal MoSi₂(112)", "note": "At 0.0 Å the guest lies 0.8 Å off the site, beside or over the vacancy, rather than in it. The state at 0.5 Å isn't the lowest that was found. A structure with one of the film's atoms moved by over 1.5 Å lies 0.51 eV lower, in rev-vdW-DF2 on the structures' mesh, and such structures weren't sought for themselves.", "rev-vdW-DF2": 2.34, "RPBE": 2.29, "BEEF-vdW": 2.37, "r²SCAN+rVV10": 2.6}, {"member": "Si at 0.0 and 4.5 Å in IrSi(011)", "note": "The state at 1.5 Å has a whole plane of the film shifted sideways by 0.3 Å, so its energy may depend on the slab's size. The state at 2.7 Å has a whole plane of the film shifted sideways by 0.4 Å, so its energy may depend on the slab's size. The state at 4.5 Å has a whole plane of the film shifted sideways by 0.5 Å, so its energy may depend on the slab's size.", "rev-vdW-DF2": 2.97, "RPBE": 2.9, "BEEF-vdW": 3.02, "r²SCAN+rVV10": 3.19}, {"member": "Si at 0.0 and 4.5 Å in hexagonal MoSi₂(10-11)", "rev-vdW-DF2": 1.39, "RPBE": 1.38, "BEEF-vdW": 1.47, "r²SCAN+rVV10": 1.57}, {"member": "Si at 0.0 and 4.5 Å in tetragonal MoSi₂(110)", "rev-vdW-DF2": 2.46, "RPBE": 2.41, "BEEF-vdW": 2.52, "r²SCAN+rVV10": 2.78}, {"member": "Si at 0.0 and 4.6 Å in C54-TiSi₂(131)", "note": "The state at 0.5 Å isn't the lowest that was found. A structure with one of the film's atoms moved by over 1.5 Å lies 0.26 eV lower, in rev-vdW-DF2 on the structures' mesh, and such structures weren't sought for themselves.", "BEEF-vdW": 1.0}, {"member": "Si at 0.0 and 4.9 Å in NiSi(111)", "note": "At 0.0 Å the guest lies 1.0 Å off the site, beside or over the vacancy, rather than in it. The state at 0.0 Å has one of the film's atoms 1.5 Å off its site, so its energy includes that rearrangement. The state at 0.3 Å has one of the film's atoms 1.5 Å off its site, so its energy includes that rearrangement.", "rev-vdW-DF2": 1.7, "RPBE": 1.5, "BEEF-vdW": 1.43, "r²SCAN+rVV10": 1.77}, {"member": "Si at 0.0 and 5.0 Å in NiSi(010)", "note": "The state at 1.6 Å has one of the film's atoms 1.5 Å off its site, so its energy includes that rearrangement.", "rev-vdW-DF2": 1.92, "RPBE": 1.75, "BEEF-vdW": 1.72, "r²SCAN+rVV10": 2.01}, {"member": "Si at 0.0 and 5.0 Å in TiSi(210)"}, {"member": "Si at 0.0 and 5.1 Å in PtSi(011)", "note": "At 0.0 Å the guest lies 1.9 Å off the site, beside or over the vacancy, rather than in it.", "rev-vdW-DF2": 1.63, "RPBE": 1.51, "BEEF-vdW": 1.42, "r²SCAN+rVV10": 1.67}, {"member": "Si at 0.0 and 5.1 Å in Ti₅Si₃(0001)", "rev-vdW-DF2": 1.12, "RPBE": 1.07, "BEEF-vdW": 1.19, "r²SCAN+rVV10": 1.2}, {"member": "Si at 0.0 and 5.4 Å in C49-TiSi₂(021)", "note": "At 0.0 Å the guest lies 0.9 Å off the site, beside or over the vacancy, rather than in it. The state at 0.0 Å wasn't fully relaxed, and has a force of 0.07 eV/Å.", "rev-vdW-DF2": 0.7}, {"member": "Si at 0.0 and 5.6 Å in ZrSi₂(021)", "r²SCAN+rVV10": 1.02}, {"member": "Si at 0.0 and 6.1 Å in CoSi₂(111)", "note": "At 0.0 Å the guest lies 2.1 Å off the site, beside or over the vacancy, rather than in it.", "r²SCAN+rVV10": 0.4}, {"member": "Si at 0.6 and 3.5 Å in δ-Ni₂Si(100)", "note": "The clean slab may be a magnet, as its test with spin gave no usable energy. The state at 3.1 Å has a whole plane of the film shifted sideways by 0.4 Å, so its energy may depend on the slab's size.", "rev-vdW-DF2": 2.5, "RPBE": 2.37, "BEEF-vdW": 2.43, "r²SCAN+rVV10": 2.75}, {"member": "Ta at 0.0 and 4.6 Å in Ta(110)", "rev-vdW-DF2": -1.37, "RPBE": -1.32, "BEEF-vdW": -1.3, "r²SCAN+rVV10": -1.43}, {"member": "Ta at 0.6 and 3.7 Å in ε-TaN(10-11)", "note": "The state at 0.9 Å has one of the film's atoms 1.3 Å off its site, so its energy includes that rearrangement. The state at 3.7 Å isn't the lowest that was found. A structure with one of the film's atoms moved by over 1.5 Å lies 0.99 eV lower, in rev-vdW-DF2 on the structures' mesh, and such structures weren't sought for themselves.", "rev-vdW-DF2": 4.43, "RPBE": 4.12, "BEEF-vdW": 4.18, "r²SCAN+rVV10": 4.53}, {"member": "Ta at 0.8 and 4.2 Å in TaSi₂(10-12)"}, {"member": "Ta at 1.3 and 4.0 Å in Al₃Ta(110)"}, {"member": "Ti at 0.0 and 4.5 Å in Ti(0001)", "note": "The clean slab is 0.02 eV lower with spin in rev-vdW-DF2, with a moment of 5.1 μB. Every method's energy includes that gain, and the structure wasn't relaxed with it.", "rev-vdW-DF2": -1.09, "BEEF-vdW": -1.01}, {"member": "Ti at 0.0 and 4.6 Å in C54-TiSi₂(131)"}, {"member": "Ti at 0.2 and 4.2 Å in TiN(100)", "rev-vdW-DF2": 5.79, "RPBE": 5.48, "BEEF-vdW": 5.55, "r²SCAN+rVV10": 5.82}, {"member": "Ti at 0.2 and 5.1 Å in Ti₅Si₃(0001)", "rev-vdW-DF2": 0.4}, {"member": "Ti at 0.4 and 5.1 Å in TiSi(210)", "rev-vdW-DF2": 1.22, "RPBE": 1.1, "BEEF-vdW": 1.13, "r²SCAN+rVV10": 1.31}, {"member": "Ti at 1.0 and 4.5 Å in C49-TiSi₂(021)", "rev-vdW-DF2": 1.74, "RPBE": 1.58, "BEEF-vdW": 1.68, "r²SCAN+rVV10": 1.87}, {"member": "Ti at 1.0 and 4.7 Å in C54-TiSi₂(111)", "RPBE": 0.7}, {"member": "Ti at 1.3 and 4.0 Å in Al₃Ti(110)"}, {"member": "W at 0.0 and 4.4 Å in W(110)"}, {"member": "W at 0.0 and 4.6 Å in W(100)", "note": "The state at 0.0 Å has a whole plane of the film shifted sideways by 0.3 Å, so its energy may depend on the slab's size.", "RPBE": 0.7}, {"member": "W at 1.2 and 5.1 Å in tetragonal WSi₂(112)", "rev-vdW-DF2": 0.06, "RPBE": 0.04, "BEEF-vdW": 0.09}, {"member": "Zr at 1.1 and 4.6 Å in ZrSi₂(021)", "rev-vdW-DF2": 2.45, "RPBE": 2.26, "BEEF-vdW": 2.36, "r²SCAN+rVV10": 2.63}]}, {"quantity": "the energy at the outer site over that at the inner, in eV", "methods_and_checks": ["Plane-wave PAW DFT in VASP 6.6.1, with its usual datasets at 450 eV. rev-vdW-DF2 made the structures, from the proposals of the learned potential PET-MAD. RPBE, BEEF-vdW and r²SCAN+rVV10 are single points on those, with all lengths scaled to each one's own lattice. The face is an ideal one, in a small cell with no other defect, and energies are electronic unless they say otherwise. The outer site is that element's outermost, and the inner one the deepest that was calculated on the same sublattice, each with its depth under the face's outermost atoms. B, C, N, O, P, S, the halogens, Ga, As, In and Sb are counted from their hydrides less H2, H from H2, Mn from its free atom, and the rest from their solids. Our check against measurements, mostly quoted ones, had only lone atoms in pure metals, with no halogen and only two on a lattice site. It added the interstitials' zero-point energies. For the deepest H's energy against the enthalpy of solution in the bulk, in 14 cases (H), rev-vdW-DF2 was off by a mean 0.11 eV (24% of their mean size), and by 21% in the changes between them, which met our mark. The first figure is 42% in RPBE, 52% in BEEF-vdW and 23% in r²SCAN+rVV10. For the face's state against the deepest, beside the enthalpy of segregation, in 15 cases (C, S, Si and H), rev-vdW-DF2 was off by a mean 0.29 eV (23% of their mean size), and by 56% in the changes between them, which missed our mark. The first figure is 25% in RPBE, 25% in BEEF-vdW and 30% in r²SCAN+rVV10. Those on a lattice site were off by 0.70 eV (50%) and 0.75 eV (79%), against measurements that we had marked beforehand as weak."], "members": [{"member": "Al at 0.0 and 4.1 Å in CoAl(110)", "r²SCAN+rVV10": -0.7}, {"member": "Al at 0.0 and 4.2 Å in NiAl(110)"}, {"member": "Al at 0.0 and 4.3 Å in RhAl(110)", "RPBE": -0.6, "BEEF-vdW": -0.6}, {"member": "Al at 0.0 and 4.4 Å in IrAl(110)"}, {"member": "Al at 0.0 and 4.7 Å in θ-CuAl₂(001)", "note": "At 0.0 Å the guest lies 1.0 Å off the site, beside or over the vacancy, rather than in it.", "rev-vdW-DF2": 0.13, "RPBE": 0.0, "BEEF-vdW": 0.01}, {"member": "Al at 0.0 and 4.9 Å in Al₃Sc(111)", "note": "At 0.0 Å the guest lies 2.0 Å off the site, beside or over the vacancy, rather than in it.", "r²SCAN+rVV10": 0.23}, {"member": "Al at 0.0 and 5.3 Å in Al₃Ta(110)", "rev-vdW-DF2": 0.23, "RPBE": 0.1, "BEEF-vdW": 0.08}, {"member": "Al at 0.0 and 5.4 Å in Al₃Ti(110)", "RPBE": 0.03, "BEEF-vdW": -0.01}, {"member": "Al at 0.0 and 5.5 Å in γ-TiAl(110)", "RPBE": -0.02, "BEEF-vdW": -0.05, "r²SCAN+rVV10": 0.08}, {"member": "Al at 0.0 and 5.8 Å in RuAl(100)", "r²SCAN+rVV10": -0.2}, {"member": "Co at 0.0 and 3.8 Å in CoSi₂(110)", "rev-vdW-DF2": -0.79, "r²SCAN+rVV10": -0.88}, {"member": "Co at 0.1 and 4.3 Å in CoSi(100)", "note": "The clean slab may be a magnet, as its test with spin gave no usable energy."}, {"member": "Co at 0.2 and 4.1 Å in CoAl(110)", "r²SCAN+rVV10": -0.43}, {"member": "Co at 0.7 and 3.8 Å in CoSi₂(111)", "rev-vdW-DF2": -0.37, "BEEF-vdW": -0.38, "r²SCAN+rVV10": -0.4}, {"member": "Cu at 0.0 and 3.7 Å in Cu(110)"}, {"member": "Cu at 0.0 and 4.1 Å in Cu(111)", "r²SCAN+rVV10": 0.2}, {"member": "Cu at 0.0 and 5.4 Å in Cu(100)", "BEEF-vdW": 0.49}, {"member": "Cu at 1.0 and 3.5 Å in θ-CuAl₂(001)"}, {"member": "Ir at 0.0 and 3.8 Å in Ir(100)", "rev-vdW-DF2": -0.21, "RPBE": -0.21, "r²SCAN+rVV10": -0.2}, {"member": "Ir at 0.0 and 4.4 Å in Ir(111)", "rev-vdW-DF2": -0.04, "RPBE": -0.05, "BEEF-vdW": -0.07, "r²SCAN+rVV10": -0.02}, {"member": "Ir at 0.0 and 4.6 Å in Ir(211)"}, {"member": "Ir at 0.3 and 4.4 Å in IrAl(110)", "rev-vdW-DF2": -0.03, "RPBE": -0.02, "BEEF-vdW": -0.03, "r²SCAN+rVV10": -0.04}, {"member": "Ir at 0.6 and 3.5 Å in IrSi(011)", "rev-vdW-DF2": 0.0, "RPBE": 0.01, "BEEF-vdW": 0.0, "r²SCAN+rVV10": 0.01}, {"member": "Mo at 0.0 and 4.0 Å in Mo(321)", "rev-vdW-DF2": -1.16, "RPBE": -1.22, "BEEF-vdW": -1.25, "r²SCAN+rVV10": -1.25}, {"member": "Mo at 0.0 and 4.4 Å in Mo(110)", "r²SCAN+rVV10": -1.0}, {"member": "Mo at 0.0 and 4.6 Å in Mo(100)", "rev-vdW-DF2": -1.48, "RPBE": -1.52, "BEEF-vdW": -1.54, "r²SCAN+rVV10": -1.45}, {"member": "Mo at 0.0 and 5.2 Å in Mo(111)", "rev-vdW-DF2": -1.22, "RPBE": -1.29, "BEEF-vdW": -1.32, "r²SCAN+rVV10": -1.31}, {"member": "Mo at 0.6 and 4.1 Å in Mo₃Si(110)", "BEEF-vdW": -0.88}, {"member": "Mo at 1.1 and 5.0 Å in tetragonal MoSi₂(112)", "BEEF-vdW": -0.72, "r²SCAN+rVV10": -0.75}, {"member": "Mo at 1.2 and 4.6 Å in hexagonal MoSi₂(10-11)", "rev-vdW-DF2": -0.72, "RPBE": -0.7, "r²SCAN+rVV10": -0.76}, {"member": "N at 0.0 and 4.3 Å in TiN(100)", "note": "At 0.0 Å the guest lies 1.1 Å off the site, beside or over the vacancy, rather than in it.", "rev-vdW-DF2": -3.93, "RPBE": -3.89, "BEEF-vdW": -4.02, "r²SCAN+rVV10": -3.97}, {"member": "Nb at 0.0 and 4.6 Å in Nb(110)", "RPBE": 0.08, "BEEF-vdW": 0.06, "r²SCAN+rVV10": 0.23}, {"member": "Nb at 0.7 and 4.1 Å in NbSi₂(10-12)", "rev-vdW-DF2": -1.18, "RPBE": -1.15, "BEEF-vdW": -1.22, "r²SCAN+rVV10": -1.28}, {"member": "Ni at 0.0 and 4.4 Å in δ-Ni₂Si(100)", "note": "The clean slab may be a magnet, as its test with spin gave no usable energy. The state at 0.0 Å may be a magnet, as its test with spin gave no usable energy.", "RPBE": 0.1, "BEEF-vdW": 0.08, "r²SCAN+rVV10": 0.08}, {"member": "Ni at 0.0 and 5.2 Å in Ni(100)", "rev-vdW-DF2": -0.04, "RPBE": -0.05, "BEEF-vdW": -0.08}, {"member": "Ni at 0.2 and 4.2 Å in NiAl(110)", "rev-vdW-DF2": -0.1, "r²SCAN+rVV10": -0.13}, {"member": "Ni at 0.3 and 4.0 Å in NiSi(111)", "r²SCAN+rVV10": -0.21}, {"member": "Ni at 0.7 and 3.8 Å in NiSi₂(111)"}, {"member": "Ni at 1.4 and 4.3 Å in NiAl(100)", "note": "The clean slab may be a magnet, as its test with spin gave no usable energy.", "rev-vdW-DF2": -0.07, "RPBE": -0.08, "BEEF-vdW": -0.08, "r²SCAN+rVV10": -0.07}, {"member": "Pd at 0.0 and 3.9 Å in Pd(100)", "rev-vdW-DF2": 0.38, "RPBE": 0.37, "BEEF-vdW": 0.37, "r²SCAN+rVV10": 0.4}, {"member": "Pd at 0.0 and 4.5 Å in Pd(111)"}, {"member": "Pt at 0.0 and 4.6 Å in Pt(111)", "rev-vdW-DF2": 0.38, "RPBE": 0.38, "r²SCAN+rVV10": 0.43}, {"member": "Pt at 1.0 and 4.0 Å in PtSi(011)"}, {"member": "Ru at 0.0 and 3.9 Å in Ru(10-15)", "rev-vdW-DF2": -0.43, "r²SCAN+rVV10": -0.42}, {"member": "Ru at 0.0 and 4.2 Å in Ru(0001)", "rev-vdW-DF2": -0.23}, {"member": "Ru at 0.0 and 4.2 Å in RuAl(110)", "rev-vdW-DF2": -0.13, "RPBE": -0.13, "r²SCAN+rVV10": -0.1}, {"member": "Ru at 0.0 and 4.4 Å in Ru(10-11)", "RPBE": -0.42, "BEEF-vdW": -0.43, "r²SCAN+rVV10": -0.42}, {"member": "Ru at 0.0 and 4.6 Å in Ru(10-10)"}, {"member": "Ru at 0.2 and 4.2 Å in CsCl-type RuSi(110)", "BEEF-vdW": -0.42}, {"member": "Ru at 1.3 and 4.3 Å in RuAl(100)"}, {"member": "Sc at 0.2 and 4.9 Å in Al₃Sc(111)"}, {"member": "Si at 0.0 and 3.2 Å in Mo₃Si(110)", "r²SCAN+rVV10": 0.49}, {"member": "Si at 0.0 and 4.1 Å in NbSi₂(10-12)", "note": "At 0.0 Å the guest lies 1.4 Å off the site, beside or over the vacancy, rather than in it. The state at 0.0 Å isn't the lowest that was found. A structure with the guest over 2.4 Å from the site lies 0.17 eV lower, in rev-vdW-DF2 on the structures' mesh, and such structures weren't sought for themselves."}, {"member": "Si at 0.0 and 4.2 Å in CsCl-type RuSi(110)", "rev-vdW-DF2": -0.3, "BEEF-vdW": -0.5}, {"member": "Si at 0.0 and 4.2 Å in MnP-type RhSi(011)", "BEEF-vdW": -1.0}, {"member": "Si at 0.0 and 4.2 Å in TaSi₂(10-12)", "note": "At 0.0 Å the guest lies 1.4 Å off the site, beside or over the vacancy, rather than in it.", "rev-vdW-DF2": 0.02, "BEEF-vdW": -0.2, "r²SCAN+rVV10": -0.05}, {"member": "Si at 0.0 and 4.4 Å in C54-TiSi₂(111)", "note": "The state at 0.6 Å isn't the lowest that was found. A structure with one of the film's atoms moved by over 1.5 Å lies 0.72 eV lower, in rev-vdW-DF2 on the structures' mesh, and such structures weren't sought for themselves.", "r²SCAN+rVV10": -0.05}, {"member": "Si at 0.0 and 4.4 Å in CoSi(100)", "note": "The clean slab may be a magnet, as its test with spin gave no usable energy.", "rev-vdW-DF2": -0.43}, {"member": "Si at 0.0 and 4.4 Å in tetragonal MoSi₂(112)", "note": "At 0.0 Å the guest lies 0.8 Å off the site, beside or over the vacancy, rather than in it. The state at 0.5 Å isn't the lowest that was found. A structure with one of the film's atoms moved by over 1.5 Å lies 0.51 eV lower, in rev-vdW-DF2 on the structures' mesh, and such structures weren't sought for themselves.", "rev-vdW-DF2": -1.59, "RPBE": -1.75, "BEEF-vdW": -1.8, "r²SCAN+rVV10": -1.8}, {"member": "Si at 0.0 and 4.5 Å in IrSi(011)", "note": "The state at 1.5 Å has a whole plane of the film shifted sideways by 0.3 Å, so its energy may depend on the slab's size. The state at 2.7 Å has a whole plane of the film shifted sideways by 0.4 Å, so its energy may depend on the slab's size. The state at 4.5 Å has a whole plane of the film shifted sideways by 0.5 Å, so its energy may depend on the slab's size."}, {"member": "Si at 0.0 and 4.5 Å in hexagonal MoSi₂(10-11)", "r²SCAN+rVV10": -0.72}, {"member": "Si at 0.0 and 4.5 Å in tetragonal MoSi₂(110)", "rev-vdW-DF2": -2.8, "RPBE": -2.86, "BEEF-vdW": -2.97, "r²SCAN+rVV10": -3.07}, {"member": "Si at 0.0 and 4.6 Å in C54-TiSi₂(131)", "note": "The state at 0.5 Å isn't the lowest that was found. A structure with one of the film's atoms moved by over 1.5 Å lies 0.26 eV lower, in rev-vdW-DF2 on the structures' mesh, and such structures weren't sought for themselves."}, {"member": "Si at 0.0 and 4.9 Å in NiSi(111)", "note": "At 0.0 Å the guest lies 1.0 Å off the site, beside or over the vacancy, rather than in it. The state at 0.0 Å has one of the film's atoms 1.5 Å off its site, so its energy includes that rearrangement. The state at 0.3 Å has one of the film's atoms 1.5 Å off its site, so its energy includes that rearrangement.", "RPBE": -1.02}, {"member": "Si at 0.0 and 5.0 Å in NiSi(010)", "note": "The state at 1.6 Å has one of the film's atoms 1.5 Å off its site, so its energy includes that rearrangement.", "BEEF-vdW": -1.0, "r²SCAN+rVV10": -0.94}, {"member": "Si at 0.0 and 5.0 Å in TiSi(210)", "rev-vdW-DF2": 0.1, "RPBE": 0.09}, {"member": "Si at 0.0 and 5.1 Å in PtSi(011)", "note": "At 0.0 Å the guest lies 1.9 Å off the site, beside or over the vacancy, rather than in it."}, {"member": "Si at 0.0 and 5.1 Å in Ti₅Si₃(0001)", "r²SCAN+rVV10": -0.38}, {"member": "Si at 0.0 and 5.4 Å in C49-TiSi₂(021)", "note": "At 0.0 Å the guest lies 0.9 Å off the site, beside or over the vacancy, rather than in it. The state at 0.0 Å wasn't fully relaxed, and has a force of 0.07 eV/Å.", "rev-vdW-DF2": -0.38, "BEEF-vdW": -0.6, "r²SCAN+rVV10": -0.4}, {"member": "Si at 0.0 and 5.6 Å in ZrSi₂(021)", "rev-vdW-DF2": -0.43}, {"member": "Si at 0.0 and 6.1 Å in CoSi₂(111)", "note": "At 0.0 Å the guest lies 2.1 Å off the site, beside or over the vacancy, rather than in it.", "rev-vdW-DF2": -0.08, "BEEF-vdW": -0.4}, {"member": "Si at 0.6 and 3.5 Å in δ-Ni₂Si(100)", "note": "The clean slab may be a magnet, as its test with spin gave no usable energy. The state at 3.1 Å has a whole plane of the film shifted sideways by 0.4 Å, so its energy may depend on the slab's size.", "BEEF-vdW": -0.23}, {"member": "Ta at 0.0 and 4.6 Å in Ta(110)", "rev-vdW-DF2": -0.01, "RPBE": -0.13, "r²SCAN+rVV10": -0.03}, {"member": "Ta at 0.6 and 3.7 Å in ε-TaN(10-11)", "note": "The state at 0.9 Å has one of the film's atoms 1.3 Å off its site, so its energy includes that rearrangement. The state at 3.7 Å isn't the lowest that was found. A structure with one of the film's atoms moved by over 1.5 Å lies 0.99 eV lower, in rev-vdW-DF2 on the structures' mesh, and such structures weren't sought for themselves.", "rev-vdW-DF2": -2.76, "RPBE": -2.74, "BEEF-vdW": -2.8, "r²SCAN+rVV10": -2.82}, {"member": "Ta at 0.8 and 4.2 Å in TaSi₂(10-12)", "rev-vdW-DF2": -1.23, "RPBE": -1.21, "BEEF-vdW": -1.28, "r²SCAN+rVV10": -1.33}, {"member": "Ta at 1.3 and 4.0 Å in Al₃Ta(110)", "rev-vdW-DF2": 0.13, "r²SCAN+rVV10": 0.13}, {"member": "Ti at 0.0 and 4.5 Å in Ti(0001)", "note": "The clean slab is 0.02 eV lower with spin in rev-vdW-DF2, with a moment of 5.1 μB. Every method's energy includes that gain, and the structure wasn't relaxed with it."}, {"member": "Ti at 0.0 and 4.6 Å in C54-TiSi₂(131)", "rev-vdW-DF2": -1.29, "RPBE": -1.26, "BEEF-vdW": -1.27, "r²SCAN+rVV10": -1.31}, {"member": "Ti at 0.2 and 4.2 Å in TiN(100)", "rev-vdW-DF2": -1.1, "RPBE": -1.1, "BEEF-vdW": -1.14, "r²SCAN+rVV10": -1.16}, {"member": "Ti at 0.2 and 5.1 Å in Ti₅Si₃(0001)", "RPBE": -0.97}, {"member": "Ti at 0.4 and 5.1 Å in TiSi(210)", "rev-vdW-DF2": -1.28, "RPBE": -1.24, "BEEF-vdW": -1.26, "r²SCAN+rVV10": -1.32}, {"member": "Ti at 1.0 and 4.5 Å in C49-TiSi₂(021)", "rev-vdW-DF2": -1.36, "RPBE": -1.34, "BEEF-vdW": -1.38, "r²SCAN+rVV10": -1.49}, {"member": "Ti at 1.0 and 4.7 Å in C54-TiSi₂(111)", "BEEF-vdW": -0.97, "r²SCAN+rVV10": -1.06}, {"member": "Ti at 1.3 and 4.0 Å in Al₃Ti(110)", "rev-vdW-DF2": 0.1, "BEEF-vdW": 0.1}, {"member": "W at 0.0 and 4.4 Å in W(110)", "rev-vdW-DF2": -1.27, "RPBE": -1.29, "BEEF-vdW": -1.36, "r²SCAN+rVV10": -1.34}, {"member": "W at 0.0 and 4.6 Å in W(100)", "note": "The state at 0.0 Å has a whole plane of the film shifted sideways by 0.3 Å, so its energy may depend on the slab's size.", "rev-vdW-DF2": -1.91, "RPBE": -1.94, "BEEF-vdW": -2.01, "r²SCAN+rVV10": -1.93}, {"member": "W at 1.2 and 5.1 Å in tetragonal WSi₂(112)", "rev-vdW-DF2": -0.75, "RPBE": -0.7, "BEEF-vdW": -0.75, "r²SCAN+rVV10": -0.76}, {"member": "Zr at 1.1 and 4.6 Å in ZrSi₂(021)", "rev-vdW-DF2": -1.39, "RPBE": -1.35, "BEEF-vdW": -1.41, "r²SCAN+rVV10": -1.5}]}]}